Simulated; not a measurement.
{"formula": "NaTl2PaS4", "space_group": "P2/m", "property": "Bader charges", "method": {"name": "r²SCAN+rVV10, with Bader's analysis of the density", "program": "our DFT code", "known_error": "In our tests on over 100 crystals, our DFT code's and VASP's mean charges of an element differed by 0.01 e in the median, and by about 0.3 e at most, in perchlorates, where our DFT code's match a calculation with all the electrons."}, "notes": ["A Bader charge is not an oxidation state: in a salt it's usually smaller, and in an alloy it also counts how the atoms share the space.", "Our own script averages the atoms' charges, and gives any maximum of the density on a bond between two like atoms of a non-metal or metalloid to those atoms.", "The values leave out spin–orbit coupling.", "The remaining notes are on the crystal's structure and ground state.", "Few compounds of Pa have been made, so a missing competing phase is likelier than usual.", "Without spin–orbit coupling, a narrow gap in r²SCAN+rVV10 of a compound of Sb, Te, Hg or Tl can be too wide as well as too narrow.", "With spin–orbit coupling a gap in r²SCAN+rVV10 is usually too narrow, so it needn't be nearer the real one than the gap without."], "structure": {"cell": {"a": 6.864, "b": 4.091, "c": 7.724, "beta": 107.11}, "sites": [["Na", "1a", 0, 0, 0], ["Tl", "1f", 0, 0.5, 0.5], ["Tl", "1g", 0.5, 0, 0.5], ["Pa", "1e", 0.5, 0.5, 0], ["S", "2m", 0.2835, 0, 0.8014], ["S", "2n", 0.2661, 0.5, 0.2029]], "relaxed_in": "r²SCAN+rVV10", "starting_structure": "a calculated one from the Alexandria database"}, "values": {"mean_charges_e": {"Na": 0.86, "Tl": 0.61, "Pa": 2.31, "S": -1.1}, "mean_basin_volumes_Å3": {"Na": 9.0, "Tl": 29.8, "Pa": 19.0, "S": 29.9}}, "ground_state": {"method": "r²SCAN+rVV10", "program": "our DFT code", "energy_above_hull_meV_per_atom": 0, "magnetic_order": "none"}, "run_times": {"this_property": ["Our DFT code, r²SCAN+rVV10 single point with Bader charges (8 atoms, 200 k-points): 53 s on 4 vCPUs (Intel Xeon)."]}}